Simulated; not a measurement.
{"formula": "MoNiP2", "space_group": "P6_3/mmc", "property": "optical response and colour of a metal", "method": {"name": "r²SCAN", "program": "dft", "known_error": "In our tests on 21 metals, its reflectance near 633 nm missed the measured one by 4 percentage points in the median, but by 19 to 28 in copper, TiN and AuAl₂, and in an earlier test by 38 in VN."}, "notes": ["The spectrum is that of independent particles, without local fields or spin–orbit coupling. The free electrons' damping isn't calculated, but taken as 0.1 eV. The transitions between bands are smeared by 0.1 eV, and their lifetimes, which would smooth peaks and dips, are left out.", "A reflectance is a flat surface's at normal incidence, and the colour is that of its mirror reflection in daylight. They and ε are means over polarisations. The film is free-standing and has that mean ε, and the sunlight is AM1.5G. The sphere is far smaller than the wavelength, and a value for a range is a mean over photon energy. The dip is the lowest clear local minimum from 390 to 750 nm, and its place is only rough.", "The lowest plasmon is taken as the first energy at which ε₁ rises through zero with an ε₂ under 2, or under 5 if that zero is sharp. The strongest peak of energy loss can lie far higher. Over 8 eV ε₁ often grazes zero, so the plasmon can be many eV wide, and another zero could have counted. Its energy hasn't been tested against measurement."], "structure": {"cell": {"a": 3.333, "c": 11.124}, "sites": [["Mo", "2b", 0, 0, 0.25], ["Ni", "2a", 0, 0, 0], ["P", "4f", "1/3", "2/3", 0.1121]], "relaxed_in": "r²SCAN", "starting_structure": "a calculated one from the Materials Project"}, "values": {"unscreened_plasma_energy_of_free_electrons_eV": 3.39, "least_unscreened_plasma_energy_over_polarisations_eV": 3.34, "polarisation_of_plasmon_and_onset": "none, as they are those of the mean ε", "lowest_plasmon_eV": 21.95, "interband_onset_eV": null, "reflectance_percent": {"450 nm": 51, "550 nm": 48, "633 nm": 49, "650 nm": 49}, "permittivity_at_633_nm": {"ε1": 12, "ε2": 21}, "dip_in_reflectance": {"wavelength_nm": 720, "reflectance_percent": 47}, "interband_ε2": {"0.5 eV": 29, "0.75 eV": 33, "1 eV": 26, "1.25 eV": 20, "1.5 eV": 19, "2 eV": 21, "3 eV": 16, "5 eV": 12}, "colour_CIELAB": {"L*": 75, "a*": 2, "b*": -2, "C*": 3}, "sunlight_absorbed_by_an_opaque_piece_percent": 49, "daylight_through_a_10_nm_film_percent": 22, "width_of_hyperbolic_range_eV": 0.0, "absorption_of_a_small_sphere_in_water_um2_per_um3": {"400 to 700 nm": 11, "700 to 1350 nm": 5.0}, "mean_interband_ε2_from_800_to_2500_nm": 26}, "ground_state": {"method": "r²SCAN", "program": "dft", "energy_above_hull_meV_per_atom": 0, "magnetic_order": "none"}, "notes_on_the_results": {"notes": ["The free electrons' plasma energy is 3.39 eV (3.3 across c and 3.5 along c). The mean ε₁ first rises through zero at 0.56 eV, but with an ε₂ of 36 that is too damped to count as a plasmon. The lowest zero that is sharp, or has little loss, is the plasmon at 21.95 eV.", "Up to 8 eV, the mean ε₂ of the transitions between bands has a local peak of 15 at 5.2 eV. It is already over 1 at 0.3 eV, the lowest energy that is looked at, so no onset is given. A clear window, in which it stays under 1 just above the plasmon, is looked for only where the plasmon lies under 5 eV.", "At 633 nm, depending on the polarisation, it reflects 48% across c and 52% along c, a contrast of 4 points.", "The absorption of a small sphere of it in water has no strong, clear peak between 0.5 and 5 eV, but rises to 28 μm² per μm³ by 5 eV. The sphere's plasmon needs ε₁ near −3.5 and a small ε₂.", "From 5.67 eV to 6.42 eV, ε₁ is negative for one polarisation and positive for another, and that is the widest of several such stretches. But to count as hyperbolic it has to be larger in size than ε₂ in both, and no such range is 0.05 eV wide. Within that stretch it comes nearest at 6.14 eV, where ε is 2.5 + 13i across c and −3.1 + 15i along c."]}, "run_times": {"this_property": ["r²SCAN single point with independent-particle optics (8 atoms, 676 k-points, 54 empty bands): 5.8 min on 4 vCPUs (AMD EPYC)."]}}